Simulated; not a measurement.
{"formula": "ScHfZnAl", "space_group": "P4mm", "property": "Bader charges", "method": {"name": "r²SCAN, with Bader's analysis of the density", "program": "our DFT code", "known_error": "In our tests on over 100 crystals, our DFT code's and VASP's mean charges of an element differed by 0.01 e in the median, and by about 0.3 e at most, in perchlorates, where our DFT code's match a calculation with all the electrons."}, "notes": ["A Bader charge is not an oxidation state: in a salt it's usually smaller, and in an alloy it also counts how the atoms share the space.", "Our own script averages the atoms' charges, and gives any maximum of the density on a bond between two like atoms of a non-metal or metalloid to those atoms.", "Electrons between the atoms, as in an electride, count as an atom's unless the density has a maximum there.", "The values leave out spin–orbit coupling."], "caution": "The crystal's structure or ground state is in some doubt; see the notes after the results.", "values": {"mean_charges_e": {"Sc": 1.35, "Hf": 0.86, "Zn": -1.14, "Al": -1.06}, "mean_basin_volumes_Å3": {"Sc": 12.2, "Hf": 17.8, "Zn": 20.6, "Al": 22.8}}, "structure": {"cell": {"a": 3.257, "c": 6.927}, "sites": [["Sc", "1a", 0, 0, 0], ["Hf", "1a", 0, 0, 0.4832], ["Zn", "1b", 0.5, 0.5, 0.24], ["Al", "1b", 0.5, 0.5, 0.7385]], "relaxed_in": "r²SCAN", "starting_structure": "a calculated one from the Alexandria database"}, "ground_state": {"method": "r²SCAN", "program": "our DFT code", "energy_above_hull_meV_per_atom": 74, "magnetic_order": "ferromagnetic", "kind_of_order_is_decided_in_this_method": false}, "notes_on_the_results": {"notes": ["The remaining notes are on the crystal's structure and ground state.", "The magnetic order is undecided, since the lowest states are too close to rank with confidence. DFT often gives a metal weak moments that the real one lacks, so this one's may not be real."]}, "run_times": {"this_property": ["Our DFT code, r²SCAN single point with Bader charges (4 atoms, 2,800 k-points, spin-polarised): 1.7 min on 4 vCPUs (AMD EPYC)."]}}